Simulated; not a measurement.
{"step": "CH3NC(CH3)(O)NCH3* → CH3NC(CH3)O* + CH3N*", "face": "Ir(111)", "about": "Part of a network of reactions for the thermal atomic layer deposition of Ir on itself. The slab was cut from the crystal at rev-vdW-DF2's lattice (a = 3.859 Å), and is 11.1 Å thick, with its lowest 67% of atoms held. In rev-vdW-DF2's tests of this slab with Cl, CO and an adatom, a finer k-mesh than the energies' moved an energy of adsorption by up to 0.02 eV (1.0%), a wider cell (where the site was the same) by 0.05 eV (2.3%), and more held layers by 0.06 eV (2.9%), where the percentages are of those energies' mean size.", "method": "Plane-wave PAW DFT in our DFT code. rev-vdW-DF2 made the structures and vibrations, from starts that learned potentials proposed, and r²SCAN+rVV10, optB88-vdW and RPBE are single points on those structures. optB88-vdW is close kin to rev-vdW-DF2, so their agreement shows little, and RPBE has no dispersion, so it binds large fragments too weakly. A star marks what is adsorbed. Each fragment is alone in its cell on a clean face, where a film that grows is crowded and rough. Energies are electronic, with no zero-point energy unless they say so. The slab is Ir96, with its lowest 64 atoms held, in a cell of 1.03 nm² by 30 Å, with a dipole correction. Its k-mesh is 2×2 shifted for structures and 3×3 shifted for energies, which are extrapolated from a Gaussian smearing of 0.2 eV. Each energy had a search for lower electronic states. rev-vdW-DF2's also tested for a magnet, and the other methods have spin only where it found one. Wavenumbers are with the slab held still, so by the reduced mass the stretch of a bond to one of its atoms is too low, by up to about half where that atom is much the lighter. Reactants and products are each at their lowest found, and apart, from runs that aren't among those timed here. Atoms count as bonded within 1.22 times the sum of their covalent radii plus 0.1 Å, and hollows of different stacking aren't told apart.", "search": "The learned potential PET-MAD began 18 scans and 40 guesses with the bonds half made, and refined the lowest, which it also tried at 24 other places. Another learned potential climbed from 32 copies of the lowest tops. DFT tried 3 of the lowest paths, and a lower one may exist. Moves between sites and conformers are taken to be faster than the step. One calculator jumped between all these structures, which is the likely cause of any warning on its trajectory's energy.", "known_errors": ["Against 15 barriers of small molecules on Ru, Rh, Ir and NiAl, derived from measurements (three are those of functionals that match molecular beams, one of them RPBE), the mean absolute error was 0.41 eV (46% of the mean size) in rev-vdW-DF2, 0.50 (55%) in r²SCAN+rVV10, 0.35 (39%) in optB88-vdW and 0.16 (18%) in RPBE. On average rev-vdW-DF2 put the 7 from the gas 0.56 eV (77%) too low, the 5 splittings on the surface 0.29 eV (31%) too low and the 3 recombinations 0.28 eV (22%) too high. In rev-vdW-DF2, 29 differences between them of over 0.2 eV (0.87 on average) were 58% off, and 86% had the right sign. So rev-vdW-DF2 missed our pass mark (0.2 eV and 25%, with differences under 50% off and 85% right in sign). RPBE met it. Trends between faces are barely tested. No measured case had a halogen, a precursor or a large ligand, or was on Mo or a silicide.", "A random 162 steps were searched again on PET-MAD alone, about three times as hard and from another seed. In rev-vdW-DF2 its top was over 0.1 eV lower (about 14% of a typical barrier) in 24, and that much higher in 11. Only 10 of the lower ones were converged saddles that lead to the products, and those were at most 0.5 eV lower.", "As a test of the program alone, VASP made r²SCAN+rVV10 single points on the same structures for 1099 steps of smaller fragments without spin. Its barriers differed from our DFT code's by a mean 0.004 eV (0.6% of their mean size), and by at most 0.03."], "outcome": "The top is a saddle that was converged on DFT's forces, with a negative curvature along its mode. DFT relaxations from its two sides gave the structures before and after it. Those could stop at 0.05 eV/Å, so either may be a shelf and no true minimum.", "top_above_the_reactants_eV": {"rev-vdW-DF2": 0.33, "r²SCAN+rVV10": 0.34, "optB88-vdW": 0.31, "RPBE": 0.29, "range": "0.05 eV, 16% of their mean size (0.03 eV without RPBE)"}, "reaction_energy_eV": {"rev-vdW-DF2": -1.72, "r²SCAN+rVV10": -1.84, "optB88-vdW": -1.73, "RPBE": -1.95, "range": "0.23 eV, 13% of their mean size (0.12 eV without RPBE)", "signs": "agree"}, "rates": {"about": "By transition-state theory, at kT/h over the highest in free energy of the top and the two sides, with no tunnelling, diffusion or count of equivalent paths. Where two fragments meet, a constant is per site, and is to be multiplied by both coverages. The adsorbate's atoms vibrate harmonically on a rigid slab, with imaginary modes and those under 50 cm⁻¹ raised to that, which understates the entropy of what is loosely bound.", "°C": [200, 300, 400], "forward": {"rev-vdW-DF2_zero_point_change_to_the_top_eV": -0.05, "rev-vdW-DF2_prefactor_over_the_top_at_300_°C_per_s": "1.3e+13", "log10_rate_constant_per_s": {"rev-vdW-DF2": [10.1, 10.7, 11.1], "r²SCAN+rVV10": [10.0, 10.6, 11.0], "optB88-vdW": [10.4, 10.9, 11.3], "RPBE": [10.5, 11.0, 11.4], "range": [0.5, 0.4, 0.4], "range_without_RPBE": [0.4, 0.3, 0.3]}}, "backward": {"rev-vdW-DF2_zero_point_change_to_the_top_eV": -0.07, "rev-vdW-DF2_prefactor_over_the_top_at_300_°C_per_s": "1.9e+12", "log10_rate_constant_per_s": {"rev-vdW-DF2": [-8.9, -5.2, -2.6], "r²SCAN+rVV10": [-10.2, -6.3, -3.5], "optB88-vdW": [-8.7, -5.0, -2.4], "RPBE": [-10.8, -6.8, -3.9], "range": [2.1, 1.8, 1.5], "range_without_RPBE": [1.5, 1.3, 1.1]}}}, "in_rev-vdW-DF2": {"apart": {"CH3NC(CH3)(O)NCH3*": "N to 1 Ir (×2); O to 1 Ir", "CH3N*": "N to 3 Ir", "CH3NC(CH3)O*": "N to 1 Ir; O to 1 Ir"}, "along_the_path": {"before": {"eV_against_the_top_on_the_structures_mesh": -0.31, "parting_N5–C6_Å": 1.49, "bonded": "N to 1 Ir (×2); O to 1 Ir"}, "top": {"eV_against_the_top_on_the_structures_mesh": 0.0, "parting_N5–C6_Å": 1.95, "bonded": "N to 1 Ir (×2); O to 1 Ir"}, "after": {"eV_against_the_top_on_the_structures_mesh": -0.33, "parting_N5–C6_Å": 2.79, "bonded": "N to 1 Ir (×2); O to 1 Ir"}}, "at_the_top": {"bonds_to_the_slab_Å": {"N5–Ir(s)": [1.86], "O11–Ir(s)": [2.02], "N12–Ir(s)": [2.01]}, "own_bonds_Å": {"C1–N5": 1.44, "C6–C7": 1.51, "C6–O11": 1.32, "C6–N12": 1.39, "N12–C13": 1.46}, "bader_charge_e": -0.65, "bader_charges_e": {"C1": 0.32, "N5": -0.74, "C6": 1.16, "C7": 0.03, "O11": -1.03, "N12": -0.96, "C13": 0.33}, "work_function_eV": {"clean": 5.75, "with_it": 4.39}, "d_band_centre_of_the_bonded_atoms_when_clean_eV": -2.13, "largest_move_of_a_slab_atom_Å": 0.19, "wavenumbers_cm-1": "363i 60 95 115 125 132 165 220 247 261 278 304 347 383 406 448 574 589 608 811 970 995 998 1030 1060 1070 1086 1107 1236 1276 1339 1349 1373 1386 1389 1411 1420 1438 1444 2836 2873 2888 2944 2959 2960 3001 3035 3064", "structure_Å": "C1 0.00 0.00 2.96; H2 0.76 -0.76 3.23; H3 -0.86 -0.54 2.52; H4 -0.33 0.50 3.89; N5 0.55 0.95 2.04; C6 2.10 1.96 2.63; C7 1.93 2.08 4.13; H8 1.85 1.11 4.63; H9 2.80 2.61 4.55; H10 1.04 2.67 4.33; O11 1.88 3.12 2.05; N12 3.06 1.11 2.11; C13 3.67 0.12 2.98; H14 3.89 0.54 3.97; H15 4.61 -0.22 2.53; H16 3.03 -0.77 3.10; Ir(s) 0.41 0.89 0.18; Ir(s) 1.83 3.33 0.04; Ir(s) 3.23 0.92 0.11"}}, "run_times": ["a search for a fragment's poses with the learned potential PET-MAD (112 atoms): 723 s on 16 vCPUs (AMD EPYC).", "a search for a step's saddles with the learned potential PET-MAD (112 atoms): 1,820 s on 16 vCPUs (AMD EPYC).", "rev-vdW-DF2 search for a saddle and its ends in our DFT code, with the learned potential PET-MAD choosing the steps (112 atoms): 943 s on 16 vCPUs (AMD EPYC).", "rev-vdW-DF2 relaxation of a slab in our DFT code (96 atoms): 58 s on 16 vCPUs (AMD EPYC).", "rev-vdW-DF2 single point on a slab in our DFT code, with a search for lower electronic states, 3 runs (96 to 112 atoms): 37 to 769 s each on 16 vCPUs (AMD EPYC, Intel Xeon).", "r²SCAN+rVV10 single point on a slab in our DFT code, with a search for lower electronic states, 2 runs (96 to 112 atoms): 276 to 634 s each on 16 vCPUs (AMD EPYC, Intel Xeon).", "optB88-vdW single point on a slab in our DFT code, with a search for lower electronic states, 2 runs (96 to 112 atoms): 70 to 131 s each on 16 vCPUs (AMD EPYC).", "RPBE single point on a slab in our DFT code, with a search for lower electronic states, 2 runs (96 to 112 atoms): 52 to 190 s each on 16 vCPUs (AMD EPYC, Intel Xeon).", "searches for saddles and their ends with a learned potential, and not DFT (112 atoms): 12 s on one shared H100.", "rev-vdW-DF2 force constants of an adsorbate by finite differences in our DFT code, 3 runs (112 atoms): 818 to 1,086 s each on 16 vCPUs (AMD EPYC)."]}